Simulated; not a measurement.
{"formula": "Mg3ZrRh4", "space_group": "R-3m", "property": "relaxed structure and formation energy", "method": {"name": "r²SCAN", "program": "dft", "known_error": "On alloys and other crystals with few anions or none in our tests, it missed measured formation enthalpies by 0.05 eV per atom and volumes by 1.5% on average. Its competing phases and elements may have used any of our builds. Put on one zero, their energies agreed within 0.13 meV per atom in nine of ten, but about one magnetic run in fifty ended in another state."}, "notes": ["A learned potential took the relaxation's first steps, and DFT finished it. No distortion of lower symmetry was looked for, except any that an order of spins or orbitals brings, so the crystal may be unstable against one.", "The hull is built from a list of measured and predicted phases of these elements, in the same method. Most of those were relaxed by a learned potential and then loosely by DFT, which in a few left the potential's cell as it was.", "In our tests the cohesive energies of 22 transition metals missed by 0.4 eV per atom on average, and a compound carries its elements' errors in proportion.", "The states at the Fermi level are averaged over about 0.1 eV.", "A label such as Mg1 counts that element's sites, in the structure's order.", "The formation energy is relative to hcp Mg, ω-Zr (lower in r²SCAN than its usual form) and fcc Rh."], "caution": "Some of these results are doubtful; see the notes after them.", "values": {"formation_energy_eV_per_atom": -0.702, "energy_above_hull_meV_per_atom": 6, "cohesive_energy_eV_per_atom": 4.78, "band_gap_eV": 0.0, "states_at_fermi_level_per_eV_per_atom": 0.4, "unenhanced_sommerfeld_coefficient_mJ_per_K2_per_mol_of_atoms": 0.95, "density_g_per_cm3": 7.73, "volume_Å3_per_atom": 15.47, "magnetic_order": "none", "dimensions_of_bonding": 3, "is_polar": false, "nearest_neighbours_Å": {"Mg–Rh": 2.66, "Zr–Rh": 2.68}, "neighbours": {"Mg1": "8 Rh (2 at 2.71 and 6 at 2.73 Å) and 6 Mg at 3.10 Å", "Mg2": "8 Rh at 2.66 to 2.78 Å, 3 Mg at 3.10 Å and 3 Zr at 3.18 Å", "Zr": "8 Rh (2 at 2.68 and 6 at 2.72 Å) and 6 Mg at 3.18 Å", "Rh1": "5 Mg (1 at 2.71, 3 at 2.75 and 1 at 2.78 Å), 3 Zr at 2.72 Å and 6 Rh (3 at 3.13 and 3 at 3.14 Å)", "Rh2": "7 Mg (1 at 2.66, 3 at 2.69 and 3 at 2.73 Å), 1 Zr at 2.68 Å and 6 Rh (3 at 3.13 and 3 at 3.17 Å)"}, "lowest_mixture_of_other_formulas": [{"formula": "Mg5ZrRh6", "space_group": "Cmmm", "share_of_atoms": 0.5, "formation_energy_eV_per_atom": -0.637, "structure_is_from": "Alexandria"}, {"formula": "Mg2ZrRh3", "space_group": "P-3m1", "share_of_atoms": 0.5, "formation_energy_eV_per_atom": -0.762, "structure_is_by_analogy": true}], "energy_above_that_mixture_meV_per_atom": -3}, "structure": {"cell": {"a": 4.45, "c": 21.649}, "sites": [["Mg", "3a", 0, 0, 0], ["Mg", "6c", 0, 0, 0.2534], ["Zr", "3b", 0, 0, 0.5], ["Rh", "6c", 0, 0, 0.125], ["Rh", "6c", 0, 0, 0.3762]], "relaxed_in": "r²SCAN", "before_relaxation": {"source": "a calculated one from the Alexandria database", "space_group": "R-3m", "cell": {"a": 4.486, "c": 21.867}, "sites": [["Mg", "3a", 0, 0, 0], ["Mg", "6c", 0, 0, 0.2531], ["Zr", "3b", 0, 0, 0.5], ["Rh", "6c", 0, 0, 0.125], ["Rh", "6c", 0, 0, 0.3759]]}}, "notes_on_the_results": {"notes": ["The crystal lies 6 meV per atom above another structure of this formula, one from OQMD in space group P4/mmm. That structure has a formation energy of −0.708 eV per atom and 15.4 Å³ per atom, and is listed with 8 atoms in its primitive cell. On its own mesh of k-points, that structure's gap is zero in r²SCAN.", "No lower state came from starting with parallel spins."]}, "run_times": {"relaxation_and_ground_state": ["The learned potential PET-MAD, first guess at the structure, which DFT may not use (8 atoms): 10 s on 4 vCPUs (AMD EPYC).", "r²SCAN single point, 5 runs (8 atoms): from 7 s (256 k-points, light settings) to 13 s (864 k-points) on 4 vCPUs (AMD EPYC), summing to 51 s.", "r²SCAN relaxation (8 atoms, 338 k-points, 5 steps): 15 s on 4 vCPUs (AMD EPYC).", "r²SCAN single point with band energies (8 atoms, 392 k-points, bands at 180 k-points): 19 s on 4 vCPUs (AMD EPYC).", "Together these used 6.3 vCPU-minutes."]}}